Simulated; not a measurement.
{"formula": "RbAuPSe2S", "space_group": "C2/m", "property": "Mössbauer parameters", "of": {"nucleus": "197Au"}, "method": {"name": "r²SCAN+rVV10", "program": "dft", "known_error": "Those of linear gold(I) were 11 to 38% too small, and those of square-planar gold(III) up to 1.9 mm/s off, most of all where the measured one is near zero."}, "notes": ["Spin–orbit coupling is left out, which can move the gradients at and beside Au. In our tests it moved some heavy elements' by next to nothing, and Bi's in Bi₂Se₃ by over half.", "The remaining notes are on the crystal's structure and ground state.", "The gap in r²SCAN+rVV10 is typically 20 to 30% too narrow, by our tests."], "structure": {"cell": {"a": 12.181, "b": 7.193, "c": 8.1, "beta": 114.34}, "sites": [["Rb", "4i", 0.2019, 0, 0.7566], ["Au", "4g", 0, 0.2364, 0], ["P", "4i", 0.476, 0, 0.3495], ["Se", "8j", 0.0737, 0.2451, 0.3261], ["S", "4i", 0.2988, 0, 0.2124]], "relaxed_in": "r²SCAN+rVV10", "starting_structure": "a calculated one from the Open Quantum Materials Database"}, "values": {"sites": {"Au": {"isomer_shift_mm_per_s": null, "quadrupole_splitting_mm_per_s": -5.11, "Vzz_1e21_V_per_m2": -48.1, "asymmetry": 0.05, "Vzz_axis": "towards a neighbouring Se"}}}, "ground_state": {"method": "r²SCAN+rVV10", "program": "dft", "energy_above_hull_meV_per_atom": 1, "magnetic_order": "none"}, "notes_on_the_results": {"notes": ["The parameters are for atoms at rest. Velocities are for the γ ray of 77.3 keV. The splitting has the sign of eQVzz, for the ground level's tabulated quadrupole moment Q of +547 mb (Stone, IAEA, INDC(NDS)-0833, 2021).", "At Au the isomer shift comes out as +2.41 mm/s.", "By Löwdin's projections in the DFT code, Au's d orbitals hold 9.73 electrons, and dxy + dx²−y² − (dxz + dyz)/2 − dz² is +0.22, with z along the axis of Vzz. These counts move charge from anions to cations, so they compare only between sites with like neighbours, and to about 0.03 electron. A positive imbalance makes Vzz more positive, but uneven p orbitals, which aren't counted, often outweigh it.", "The isomer shift is against a source in Pt, from the density at the nucleus by a straight line that is fitted to the measured shifts of 12 sites. It misses those by nearly a fifth of their range, so the shift isn't given as a value."]}, "run_times": {"this_property": ["r²SCAN+rVV10 single point with electric field gradients (12 atoms, 135 k-points): 34 s on 4 vCPUs (Intel Xeon).", "r²SCAN+rVV10 single point (12 atoms, 135 k-points): 22 s on 16 vCPUs (Intel Xeon).", "Together these used 8.1 vCPU-minutes."]}}